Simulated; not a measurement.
{"material": "amorphous Zr₀.₈Hf₀.₂O₂ on SiGe", "family": "amorphous insulators on silicon, germanium and other cubic channels", "design": {"channel": "SiGe", "host": "Zr", "guest": "Hf", "share": 0.2, "nitrogen": 0}, "what": "one periodic stack of amorphous Zr₀.₈Hf₀.₂O₂ and SiGe(001), with two interfaces", "formula": "Hf8Zr32Ge44O96Si44", "method": "A stack is periodic, with two abrupt interfaces on SiGe(001), and has no native oxide, interlayer, hydrogen or fixed charge. The insulator has just enough extra anions to take the electrons of the faces' cut bonds. The channel is an unstrained, ordered cell of eight atoms, and not a random alloy. The insulator was melted and quenched between the faces by the learned potential PET-MAD, with every mass set to 25 u, under restraints that keep the channel whole, its back bonds free of anions, the anions apart and the film unpolarised. Then r²SCAN relaxed it for up to about eight steps at one k-point, with the channel's inner planes held, and lined up the two sides by the potentials at their atoms. The insulator's edges are medians over 6 cells of the glass alone, which PET-MAD quenched and r²SCAN relaxed. They are from PBE0 with 1/ε∞ of exact exchange, in one snapshot of PET-MAD's zero-point and 300 K vibrations. The channel's edges are HSE06's at r²SCAN's lattice, with the valence edge raised as spin–orbit coupling raises r²SCAN's. The code is our DFT code, but for the channel's lattice and spin–orbit shift and the glass's ε∞, which are VASP's.", "check_against_measurements": {"summary": "This method failed its check, against internal photoemission from one group on 12 channels and photoemission from seven groups on silicon. Between channels, a change in the insulator's conduction edge over the channel's valence edge was 0.68 eV off (root mean square), where 0.5 was allowed and predicting no change gives 0.70. A change of insulator was 0.69 eV off for electrons, against 0.64, and 0.87 for holes, against 0.92. Without silica, both were about twice as far off as predicting no change. Against internal photoemission, the conduction edges of insulators other than silica lay 0.5 eV too low on silicon, on average, and 0.5 eV too high on germanium. Barriers for holes were 0.7 eV too high on average, and Al₂O₃'s and HfO₂'s on silicon 0.9 to 2.3 eV too high. Nine of the alloy channels weren't compared, SiGe among them. The channel's gap, which the barrier for electrons subtracts, is unchecked, as are the density, the permittivity and the bonds.", "properties": {}}, "caveats": ["The potential feels no long-range field, and it sets where the ions near the interface end up, and so the interface's dipole. Melting eight pairs again in r²SCAN moved their mean barriers by up to 0.7 eV, and the standard errors leave that out.", "A stack has a gap if r²SCAN gives it over 0.3 eV at its one k-point. The others are averaged in, and the mean is unsound if they are the majority.", "By our own rule, a cell is partly crystallised if its cations' strongest Bragg peak is over half a perfect crystal's. Glassy ones have 0.15 to 0.4 of it, and some lie between.", "The hybrid's gaps of these glasses can miss those of real films by about 2 eV either way. Silica's is 9.9 eV against a measured 8.9 (Afanas'ev and Stesmans, 2000)."], "this_stack": {"electron_barrier_ev": 1.301, "hole_barrier_ev": 3.346, "r2scan_gap_at_one_k_point_ev": 1.025}, "mean_of_all_stacks": {"electron_barrier_ev": 1.478, "hole_barrier_ev": 3.165, "percent_with_a_gap": 90.0}, "partly_crystallised": false, "strongest_bragg_peak_of_the_cations": 0.32, "mean_atom_of_the_channel_faces": {"bonds_to_insulator_anions": 2.188, "bonds_to_insulator_cations": 0.0, "bonds_along_the_face": 0.0, "share_with_under_four_bonds": 0.0}, "largest_force_left_ev_angstrom": 0.065, "quench_ps": 13.8, "structure_from_learned_potential": {"lattice_angstrom": [[11.106, 0.0, 0.0], [0.0, 11.106, 0.0], [0.0, 0.0, 30.721]], "sites_fractional": [["Si", 0.0424, 0.0225, 0.4533], ["Ge", 0.2479, 0.2326, 0.444], ["Si", 0.0114, 0.4876, 0.4536], ["Ge", 0.2424, 0.725, 0.4505], ["Si", 0.5119, 0.9861, 0.4537], ["Ge", 0.7731, 0.2592, 0.45], ["Si", 0.5377, 0.5233, 0.455], ["Ge", 0.7521, 0.7296, 0.4503], ["Si", 0.1258, 0.3727, 0.4045], ["Ge", 0.3928, 0.1116, 0.406], ["Si", 0.1305, 0.8756, 0.4077], ["Ge", 0.3918, 0.6181, 0.4078], ["Si", 0.6243, 0.3743, 0.4088], ["Ge", 0.891, 0.1153, 0.4076], ["Si", 0.6286, 0.868, 0.4067], ["Ge", 0.892, 0.6149, 0.4071], ["Si", 0.0025, 0.2492, 0.361], ["Ge", 0.2519, 0.9995, 0.3614], ["Si", 0.0059, 0.7509, 0.3628], ["Ge", 0.2515, 0.5015, 0.3621], ["Si", 0.5051, 0.2499, 0.3627], ["Ge", 0.7498, 0.9998, 0.3629], ["Si", 0.5048, 0.7497, 0.3615], ["Ge", 0.7495, 0.5004, 0.3627], ["Si", 0.1223, 0.125, 0.3163], ["Ge", 0.3778, 0.375, 0.3163], ["Si", 0.1223, 0.625, 0.3163], ["Ge", 0.3778, 0.875, 0.3163], ["Si", 0.6223, 0.125, 0.3163], ["Ge", 0.8778, 0.375, 0.3163], ["Si", 0.6223, 0.625, 0.3163], ["Ge", 0.8778, 0.875, 0.3163], ["Si", 0.0027, 0.0, 0.2711], ["Ge", 0.2472, 0.25, 0.2711], ["Si", 0.0027, 0.5, 0.2711], ["Ge", 0.2472, 0.75, 0.2711], ["Si", 0.5027, 0.0, 0.2711], ["Ge", 0.7472, 0.25, 0.2711], ["Si", 0.5027, 0.5, 0.2711], ["Ge", 0.7472, 0.75, 0.2711], ["Si", 0.1223, 0.375, 0.2259], ["Ge", 0.3778, 0.125, 0.2259], ["Si", 0.1223, 0.875, 0.2259], ["Ge", 0.3778, 0.625, 0.2259], ["Si", 0.6223, 0.375, 0.2259], ["Ge", 0.8778, 0.125, 0.2259], ["Si", 0.6223, 0.875, 0.2259], ["Ge", 0.8778, 0.625, 0.2259], ["Si", 0.0027, 0.25, 0.1808], ["Ge", 0.2472, 0.0, 0.1808], ["Si", 0.0027, 0.75, 0.1808], ["Ge", 0.2472, 0.5, 0.1808], ["Si", 0.5027, 0.25, 0.1808], ["Ge", 0.7472, 0.0, 0.1808], ["Si", 0.5027, 0.75, 0.1808], ["Ge", 0.7472, 0.5, 0.1808], ["Si", 0.1223, 0.125, 0.1356], ["Ge", 0.3778, 0.375, 0.1356], ["Si", 0.1223, 0.625, 0.1356], ["Ge", 0.3778, 0.875, 0.1356], ["Si", 0.6223, 0.125, 0.1356], ["Ge", 0.8778, 0.375, 0.1356], ["Si", 0.6223, 0.625, 0.1356], ["Ge", 0.8778, 0.875, 0.1356], ["Si", 0.0057, 0.0021, 0.0863], ["Ge", 0.2455, 0.2507, 0.0881], ["Si", 0.9954, 0.5079, 0.0906], ["Ge", 0.2489, 0.7468, 0.0886], ["Si", 0.4945, 0.012, 0.0921], ["Ge", 0.7499, 0.2484, 0.0883], ["Si", 0.5041, 0.4983, 0.0876], ["Ge", 0.7425, 0.7552, 0.091], ["Si", 0.1162, 0.3835, 0.0454], ["Ge", 0.3872, 0.1375, 0.0413], ["Si", 0.1198, 0.8639, 0.0419], ["Ge", 0.3891, 0.6354, 0.04], ["Si", 0.6084, 0.3549, 0.0434], ["Ge", 0.8896, 0.1381, 0.0375], ["Si", 0.6184, 0.8923, 0.0497], ["Ge", 0.8776, 0.6425, 0.0451], ["Si", 0.9759, 0.309, 0.9921], ["Ge", 0.2625, 0.9864, 0.9998], ["Si", 0.0266, 0.7353, 0.9853], ["Ge", 0.2441, 0.5058, 0.999], ["Si", 0.5338, 0.2088, 0.979], ["Ge", 0.7444, 0.0091, 0.9999], ["Si", 0.4929, 0.7977, 0.9992], ["Ge", 0.7392, 0.4948, 0.0066], ["O", 0.5384, 0.6405, 0.785], ["Zr", 0.3553, 0.1198, 0.5995], ["O", 0.9683, 0.2578, 0.5751], ["Zr", 0.8698, 0.9633, 0.7009], ["O", 0.0659, 0.6054, 0.8752], ["O", 0.7804, 0.4936, 0.5509], ["O", 0.5443, 0.9647, 0.5779], ["Hf", 0.6379, 0.0998, 0.5444], ["Zr", 0.9156, 0.5533, 0.8329], ["Zr", 0.414, 0.2829, 0.7137], ["O", 0.0525, 0.3333, 0.6574], ["O", 0.1858, 0.8879, 0.7886], ["O", 0.5373, 0.1393, 0.7913], ["Zr", 0.9105, 0.6685, 0.7414], ["O", 0.293, 0.9654, 0.5677], ["Zr", 0.778, 0.8589, 0.8185], ["Zr", 0.3824, 0.567, 0.7591], ["Zr", 0.2768, 0.9468, 0.7326], ["O", 0.0653, 0.8343, 0.9476], ["O", 0.0306, 0.53, 0.59], ["O", 0.4599, 0.4113, 0.8742], ["Zr", 0.1241, 0.171, 0.6886], ["O", 0.3994, 0.1245, 0.8696], ["O", 0.4786, 0.1943, 0.5542], ["Zr", 0.6827, 0.4908, 0.7756], ["Zr", 0.8871, 0.1039, 0.6052], ["O", 0.8756, 0.4189, 0.9836], ["O", 0.0284, 0.1544, 0.8185], ["O", 0.9692, 0.0905, 0.9064], ["O", 0.8904, 0.3741, 0.4626], ["Zr", 0.5813, 0.7943, 0.7337], ["O", 0.989, 0.958, 0.4952], ["O", 0.7174, 0.1932, 0.5965], ["O", 0.0248, 0.4722, 0.5085], ["Zr", 0.1643, 0.7475, 0.835], ["O", 0.087, 0.0049, 0.7247], ["O", 0.8, 0.6724, 0.7996], ["O", 0.8155, 0.7696, 0.5003], ["O", 0.0247, 0.3305, 0.9402], ["O", 0.5899, 0.6665, 0.8799], ["O", 0.4307, 0.9037, 0.4853], ["O", 0.7098, 0.626, 0.722], ["Zr", 0.482, 0.7585, 0.8417], ["Hf", 0.0418, 0.2355, 0.8799], ["O", 0.1123, 0.6092, 0.9756], ["O", 0.6029, 0.2072, 0.705], ["Zr", 0.3632, 0.3008, 0.9113], ["Hf", 0.8849, 0.3646, 0.5329], ["O", 0.7011, 0.9516, 0.7314], ["Zr", 0.9427, 0.9194, 0.9124], ["O", 0.2587, 0.4892, 0.5573], ["O", 0.8418, 0.5463, 0.895], ["O", 0.9063, 0.6799, 0.9552], ["O", 0.2218, 0.0245, 0.9456], ["O", 0.3916, 0.8857, 0.975], ["Hf", 0.1447, 0.3916, 0.6077], ["O", 0.2085, 0.2706, 0.8802], ["O", 0.066, 0.2991, 0.739], ["O", 0.3173, 0.66, 0.8142], ["O", 0.4228, 0.8559, 0.7501], ["O", 0.039, 0.6584, 0.7921], ["Zr", 0.6265, 0.4142, 0.8946], ["Zr", 0.6195, 0.5609, 0.5577], ["Hf", 0.9145, 0.8602, 0.5431], ["O", 0.6797, 0.5318, 0.9525], ["O", 0.1247, 0.6117, 0.4646], ["O", 0.7875, 0.9928, 0.5569], ["O", 0.7451, 0.0386, 0.8218], ["O", 0.4507, 0.6445, 0.699], ["O", 0.6448, 0.6166, 0.4698], ["O", 0.7087, 0.4696, 0.8368], ["O", 0.5629, 0.7397, 0.5543], ["O", 0.8984, 0.7822, 0.6874], ["O", 0.2565, 0.3027, 0.6778], ["O", 0.6443, 0.6315, 0.6195], ["Zr", 0.1398, 0.6088, 0.5353], ["O", 0.6061, 0.0688, 0.4807], ["O", 0.0162, 0.8848, 0.8474], ["Zr", 0.9277, 0.2849, 0.7803], ["O", 0.9884, 0.5646, 0.6924], ["O", 0.9532, 0.1089, 0.6657], ["O", 0.5278, 0.4334, 0.7467], ["O", 0.2828, 0.4218, 0.9527], ["O", 0.608, 0.843, 0.8025], ["Hf", 0.6851, 0.1303, 0.7568], ["O", 0.5916, 0.7619, 0.9633], ["Zr", 0.6669, 0.8388, 0.6124], ["O", 0.2219, 0.5165, 0.6469], ["Zr", 0.1708, 0.8977, 0.6113], ["O", 0.3017, 0.1223, 0.726], ["O", 0.4797, 0.4002, 0.6665], ["O", 0.8387, 0.7615, 0.597], ["Zr", 0.0289, 0.9909, 0.7901], ["O", 0.8052, 0.9183, 0.9572], ["O", 0.299, 0.4058, 0.7487], ["Hf", 0.7189, 0.6987, 0.9259], ["O", 0.7469, 0.2995, 0.7714], ["O", 0.3077, 0.8339, 0.8702], ["O", 0.65, 0.1207, 0.9735], ["O", 0.2812, 0.7246, 0.5085], ["O", 0.8068, 0.8113, 0.8808], ["O", 0.138, 0.1276, 0.4659], ["Zr", 0.15, 0.4474, 0.7066], ["O", 0.7782, 0.9727, 0.643], ["Zr", 0.3919, 0.3628, 0.5421], ["Zr", 0.9909, 0.5269, 0.9292], ["O", 0.4507, 0.1704, 0.6485], ["O", 0.5293, 0.9261, 0.8779], ["O", 0.2653, 0.2694, 0.5819], ["O", 0.757, 0.2412, 0.5093], ["O", 0.9622, 0.3694, 0.8421], ["O", 0.3156, 0.7476, 0.5994], ["O", 0.5893, 0.822, 0.6683], ["O", 0.0672, 0.7618, 0.5585], ["O", 0.2284, 0.6188, 0.7227], ["O", 0.1999, 0.0714, 0.6369], ["Zr", 0.9618, 0.6614, 0.6341], ["O", 0.9051, 0.8664, 0.7664], ["O", 0.1114, 0.7434, 0.644], ["O", 0.4275, 0.1464, 0.9488], ["O", 0.6551, 0.2433, 0.8788], ["O", 0.7167, 0.4086, 0.6612], ["O", 0.4932, 0.4894, 0.5043], ["Zr", 0.3667, 0.9832, 0.9076], ["O", 0.5373, 0.4181, 0.5832], ["O", 0.5387, 0.333, 0.9503], ["O", 0.8862, 0.4803, 0.7692], ["O", 0.276, 0.8667, 0.674], ["O", 0.3211, 0.3062, 0.487], ["Hf", 0.2916, 0.6833, 0.663], ["Zr", 0.6079, 0.2786, 0.6416], ["Zr", 0.6036, 0.541, 0.6734], ["O", 0.8816, 0.1094, 0.7517], ["Zr", 0.5801, 0.0997, 0.8521], ["Zr", 0.4076, 0.8282, 0.5463], ["O", 0.009, 0.9701, 0.5907]]}, "structure_after_r2scan": {"lattice_angstrom": [[11.106, 0.0, 0.0], [0.0, 11.106, 0.0], [0.0, 0.0, 30.721]], "sites_fractional": [["Si", 0.0358, 0.0217, 0.4528], ["Ge", 0.2404, 0.2289, 0.4453], ["Si", 0.0057, 0.4894, 0.4539], ["Ge", 0.236, 0.7247, 0.4499], ["Si", 0.5028, 0.9868, 0.4538], ["Ge", 0.7686, 0.2608, 0.4495], ["Si", 0.5304, 0.5213, 0.456], ["Ge", 0.7423, 0.7287, 0.4515], ["Si", 0.1229, 0.372, 0.4062], ["Ge", 0.3859, 0.1128, 0.4062], ["Si", 0.1261, 0.8747, 0.408], ["Ge", 0.3873, 0.619, 0.4085], ["Si", 0.6196, 0.3734, 0.4096], ["Ge", 0.886, 0.1171, 0.4078], ["Si", 0.6238, 0.8685, 0.4082], ["Ge", 0.885, 0.6172, 0.4083], ["Si", 0.0011, 0.2493, 0.3611], ["Ge", 0.2488, 0.9971, 0.361], ["Si", 0.0026, 0.7494, 0.3627], ["Ge", 0.2493, 0.4989, 0.3622], ["Si", 0.5021, 0.2486, 0.3624], ["Ge", 0.7476, 0.9977, 0.3629], ["Si", 0.503, 0.7492, 0.3616], ["Ge", 0.7469, 0.4987, 0.3627], ["Si", 0.1223, 0.125, 0.3163], ["Ge", 0.3778, 0.375, 0.3163], ["Si", 0.1223, 0.625, 0.3163], ["Ge", 0.3778, 0.875, 0.3163], ["Si", 0.6223, 0.125, 0.3163], ["Ge", 0.8778, 0.375, 0.3163], ["Si", 0.6223, 0.625, 0.3163], ["Ge", 0.8778, 0.875, 0.3163], ["Si", 0.0027, 0.0, 0.2711], ["Ge", 0.2472, 0.25, 0.2711], ["Si", 0.0027, 0.5, 0.2711], ["Ge", 0.2472, 0.75, 0.2711], ["Si", 0.5027, 0.0, 0.2711], ["Ge", 0.7472, 0.25, 0.2711], ["Si", 0.5027, 0.5, 0.2711], ["Ge", 0.7472, 0.75, 0.2711], ["Si", 0.1223, 0.375, 0.2259], ["Ge", 0.3778, 0.125, 0.2259], ["Si", 0.1223, 0.875, 0.2259], ["Ge", 0.3778, 0.625, 0.2259], ["Si", 0.6223, 0.375, 0.2259], ["Ge", 0.8778, 0.125, 0.2259], ["Si", 0.6223, 0.875, 0.2259], ["Ge", 0.8778, 0.625, 0.2259], ["Si", 0.0027, 0.25, 0.1808], ["Ge", 0.2472, 0.0, 0.1808], ["Si", 0.0027, 0.75, 0.1808], ["Ge", 0.2472, 0.5, 0.1808], ["Si", 0.5027, 0.25, 0.1808], ["Ge", 0.7472, 0.0, 0.1808], ["Si", 0.5027, 0.75, 0.1808], ["Ge", 0.7472, 0.5, 0.1808], ["Si", 0.1223, 0.125, 0.1356], ["Ge", 0.3778, 0.375, 0.1356], ["Si", 0.1223, 0.625, 0.1356], ["Ge", 0.3778, 0.875, 0.1356], ["Si", 0.6223, 0.125, 0.1356], ["Ge", 0.8778, 0.375, 0.1356], ["Si", 0.6223, 0.625, 0.1356], ["Ge", 0.8778, 0.875, 0.1356], ["Si", 0.0051, 0.002, 0.0868], ["Ge", 0.2437, 0.2512, 0.0885], ["Si", 0.9918, 0.5088, 0.0905], ["Ge", 0.2488, 0.7462, 0.0896], ["Si", 0.4923, 0.0122, 0.0926], ["Ge", 0.7479, 0.2521, 0.0894], ["Si", 0.5023, 0.498, 0.088], ["Ge", 0.7407, 0.7569, 0.0918], ["Si", 0.1108, 0.381, 0.0459], ["Ge", 0.3775, 0.1306, 0.0415], ["Si", 0.1145, 0.8568, 0.0434], ["Ge", 0.3833, 0.6311, 0.0395], ["Si", 0.6019, 0.3519, 0.0441], ["Ge", 0.8849, 0.1386, 0.0389], ["Si", 0.6138, 0.8896, 0.0509], ["Ge", 0.8666, 0.6395, 0.0445], ["Si", 0.9686, 0.3088, 0.9932], ["Ge", 0.2578, 0.9743, 0.0027], ["Si", 0.0061, 0.7296, 0.99], ["Ge", 0.231, 0.5043, 0.9996], ["Si", 0.513, 0.2028, 0.9836], ["Ge", 0.7333, 0.0151, 0.0039], ["Si", 0.4916, 0.7909, 0.0007], ["Ge", 0.7299, 0.4905, 0.0075], ["O", 0.5189, 0.6329, 0.7868], ["Zr", 0.3312, 0.1219, 0.6019], ["O", 0.9631, 0.2699, 0.5758], ["Zr", 0.8503, 0.9637, 0.7014], ["O", 0.0591, 0.6029, 0.8751], ["O", 0.7664, 0.4925, 0.5521], ["O", 0.5371, 0.963, 0.5767], ["Hf", 0.626, 0.1009, 0.5452], ["Zr", 0.9107, 0.5495, 0.832], ["Zr", 0.3985, 0.2763, 0.7148], ["O", 0.0389, 0.3311, 0.6574], ["O", 0.1678, 0.8861, 0.7894], ["O", 0.5157, 0.1391, 0.7901], ["Zr", 0.8875, 0.6655, 0.7418], ["O", 0.2835, 0.9645, 0.5702], ["Zr", 0.7573, 0.8538, 0.821], ["Zr", 0.3647, 0.5652, 0.7575], ["Zr", 0.2553, 0.9398, 0.7321], ["O", 0.0434, 0.8341, 0.9538], ["O", 0.0114, 0.5372, 0.5896], ["O", 0.4353, 0.3933, 0.8762], ["Zr", 0.1064, 0.1679, 0.6904], ["O", 0.3784, 0.1141, 0.8706], ["O", 0.4716, 0.2018, 0.5631], ["Zr", 0.6625, 0.4906, 0.7797], ["Zr", 0.8716, 0.1058, 0.6063], ["O", 0.8707, 0.42, 0.9869], ["O", 0.0031, 0.148, 0.8186], ["O", 0.9581, 0.0843, 0.908], ["O", 0.8838, 0.3765, 0.4633], ["Zr", 0.5628, 0.7952, 0.7314], ["O", 0.9768, 0.9614, 0.4948], ["O", 0.7065, 0.1965, 0.5966], ["O", 0.0119, 0.4798, 0.509], ["Zr", 0.1494, 0.7442, 0.8358], ["O", 0.065, 0.0004, 0.7257], ["O", 0.7829, 0.6646, 0.8032], ["O", 0.8027, 0.7699, 0.5022], ["O", 0.0079, 0.3262, 0.9402], ["O", 0.5662, 0.6634, 0.8804], ["O", 0.4219, 0.9044, 0.4859], ["O", 0.6908, 0.627, 0.7232], ["Zr", 0.4626, 0.752, 0.8403], ["Hf", 0.0211, 0.2289, 0.88], ["O", 0.0964, 0.6062, 0.9774], ["O", 0.5832, 0.2084, 0.7041], ["Zr", 0.3407, 0.2865, 0.9143], ["Hf", 0.8726, 0.3686, 0.5323], ["O", 0.6791, 0.9528, 0.7296], ["Zr", 0.925, 0.9145, 0.9159], ["O", 0.2406, 0.488, 0.5568], ["O", 0.8346, 0.5486, 0.8927], ["O", 0.8915, 0.6751, 0.9547], ["O", 0.2123, 0.0127, 0.9489], ["O", 0.3891, 0.8774, 0.9765], ["Hf", 0.113, 0.3877, 0.6041], ["O", 0.1877, 0.2539, 0.8823], ["O", 0.0463, 0.298, 0.7394], ["O", 0.2981, 0.657, 0.8127], ["O", 0.403, 0.8503, 0.7495], ["O", 0.0216, 0.6562, 0.7914], ["Zr", 0.6005, 0.3959, 0.8974], ["Zr", 0.6074, 0.5625, 0.5589], ["Hf", 0.9035, 0.8655, 0.5425], ["O", 0.672, 0.5155, 0.9514], ["O", 0.1174, 0.6132, 0.4655], ["O", 0.7772, 0.9983, 0.5565], ["O", 0.7229, 0.0322, 0.8224], ["O", 0.4341, 0.6434, 0.6974], ["O", 0.6359, 0.6153, 0.4726], ["O", 0.6748, 0.4592, 0.8407], ["O", 0.5482, 0.7388, 0.5571], ["O", 0.8782, 0.7814, 0.6884], ["O", 0.2394, 0.2958, 0.6809], ["O", 0.636, 0.6286, 0.622], ["Zr", 0.1293, 0.6155, 0.5355], ["O", 0.5896, 0.0744, 0.4822], ["O", 0.9978, 0.8783, 0.8481], ["Zr", 0.9069, 0.2805, 0.78], ["O", 0.9674, 0.5628, 0.6935], ["O", 0.935, 0.11, 0.6668], ["O", 0.5146, 0.4347, 0.745], ["O", 0.2597, 0.4168, 0.9529], ["O", 0.5917, 0.8351, 0.8008], ["Hf", 0.6626, 0.1317, 0.7549], ["O", 0.591, 0.7494, 0.9656], ["Zr", 0.6527, 0.8372, 0.6119], ["O", 0.1997, 0.5105, 0.6458], ["Zr", 0.1532, 0.8924, 0.6104], ["O", 0.2821, 0.1146, 0.7275], ["O", 0.4568, 0.3977, 0.6667], ["O", 0.8261, 0.7642, 0.5968], ["Zr", 0.0083, 0.9834, 0.7913], ["O", 0.7966, 0.9308, 0.9608], ["O", 0.2831, 0.4049, 0.7491], ["Hf", 0.7038, 0.6822, 0.923], ["O", 0.7255, 0.2964, 0.7742], ["O", 0.2893, 0.8251, 0.8716], ["O", 0.6358, 0.1236, 0.9787], ["O", 0.2727, 0.7261, 0.5082], ["O", 0.7849, 0.8127, 0.884], ["O", 0.1321, 0.1242, 0.4679], ["Zr", 0.1339, 0.4434, 0.7054], ["O", 0.7645, 0.974, 0.6424], ["Zr", 0.3757, 0.3652, 0.5437], ["Zr", 0.9803, 0.527, 0.9297], ["O", 0.429, 0.1653, 0.6513], ["O", 0.5119, 0.9192, 0.8759], ["O", 0.2469, 0.2716, 0.5833], ["O", 0.7495, 0.2421, 0.509], ["O", 0.9468, 0.3658, 0.8416], ["O", 0.2969, 0.7415, 0.5976], ["O", 0.5696, 0.8264, 0.6668], ["O", 0.0607, 0.7731, 0.557], ["O", 0.2107, 0.6165, 0.7211], ["O", 0.1803, 0.0681, 0.6383], ["Zr", 0.9389, 0.6589, 0.6354], ["O", 0.8807, 0.8637, 0.7678], ["O", 0.0912, 0.7385, 0.6428], ["O", 0.4166, 0.1348, 0.9489], ["O", 0.6345, 0.2268, 0.8827], ["O", 0.6932, 0.3986, 0.6597], ["O", 0.4836, 0.485, 0.5053], ["Zr", 0.3519, 0.9736, 0.9094], ["O", 0.52, 0.4247, 0.5857], ["O", 0.5094, 0.3286, 0.9546], ["O", 0.864, 0.4769, 0.7703], ["O", 0.2545, 0.8595, 0.6732], ["O", 0.312, 0.2953, 0.4906], ["Hf", 0.2722, 0.6759, 0.6609], ["Zr", 0.577, 0.2788, 0.6362], ["Zr", 0.5872, 0.5322, 0.6751], ["O", 0.8577, 0.1085, 0.7509], ["Zr", 0.5572, 0.0924, 0.8509], ["Zr", 0.3952, 0.83, 0.5461], ["O", 0.9944, 0.9742, 0.5915]]}, "definitions": "The barrier for holes is the channel's valence edge less the insulator's, and that for electrons is the insulator's conduction edge less the channel's. By our own rule, the glass's valence edge passes over one filled level for every 20 anions, which in oxides usually puts it 0.2 to 0.7 eV under the highest, and with nitrogen can put it further. Its conduction edge passes over up to as many empty levels that are spread over fewer than ten atoms.", "run_times": ["r²SCAN and HSE06 on the channel's crystal in our DFT code (8 atoms): 40 s on 16 vCPUs (AMD EPYC).", "melt, quench and vibrations of the glass with PET-MAD, 6 runs (105 atoms): 776 to 2,480 s each on 4 vCPUs (AMD EPYC, Intel Xeon).", "r²SCAN relaxation of the glass in our DFT code, 6 runs (105 atoms): 126 to 591 s each on 16 vCPUs (AMD EPYC, Intel Xeon).", "levels of the glass in our DFT code, once with HSE06 and twice with dielectric-dependent PBE0, 6 runs (105 atoms): 230 to 538 s each on 16 vCPUs (AMD EPYC, Intel Xeon).", "melt and quench of the insulator on the channel with PET-MAD, 10 runs (224 atoms): 1,192 to 1,478 s each on 16 vCPUs (AMD EPYC).", "r²SCAN relaxation of the stack in our DFT code, 10 runs (224 atoms): 234 to 833 s each on 16 vCPUs (AMD EPYC, Intel Xeon)."]}